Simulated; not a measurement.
{"formula": "Ba2PdIn7", "space_group": "P-4m2", "property": "electric field gradients and quadrupole couplings", "method": {"name": "r²SCAN", "program": "dft", "known_error": "In our tests on 74 crystals, 83 quadrupole couplings of various elements lay typically 10% from the measured ones, and within 25% four times in five, though small ones can be far off."}, "notes": ["The gradients are for atoms at rest. Vzz is the tensor's principal value of largest size. A coupling is the size of eQVzz/h, for the isotope's tabulated quadrupole moment Q (Stone, IAEA, INDC(NDS)-0833, 2021). A site's number counts its element's sites in the structure's order.", "Spin–orbit coupling is left out, which can move the gradients at and beside In. In our tests it moved some heavy elements' by next to nothing, and Bi's in Bi₂Se₃ by over half."], "caution": "Some of these results are doubtful; see the notes after them.", "structure": {"cell": {"a": 4.908, "c": 11.923}, "sites": [["Ba", "2g", 0, 0.5, 0.2409], ["Pd", "1a", 0, 0, 0], ["In", "1b", 0.5, 0.5, 0], ["In", "1c", 0.5, 0.5, 0.5], ["In", "1d", 0, 0, 0.5], ["In", "2g", 0, 0.5, 0.6415], ["In", "2g", 0, 0.5, 0.8832]], "relaxed_in": "r²SCAN", "starting_structure": "a calculated one from the Alexandria database"}, "values": {"sites": {"Ba": {"Vzz_1e21_V_per_m2": -2.81, "asymmetry": 0.46, "isotope": "137Ba", "quadrupole_coupling_size_MHz": 16.0, "highest_NQR_line_MHz": 8.3}, "Pd": {"Vzz_1e21_V_per_m2": null}, "In1": {"Vzz_1e21_V_per_m2": -6.98, "asymmetry": 0.0, "Vzz_axis": "along c", "isotope": "115In", "quadrupole_coupling_size_MHz": 130, "highest_NQR_line_MHz": 21.7}, "In2": {"Vzz_1e21_V_per_m2": -10.1, "asymmetry": 0.0, "Vzz_axis": "along c", "isotope": "115In", "quadrupole_coupling_size_MHz": 188, "highest_NQR_line_MHz": 31.3}, "In3": {"Vzz_1e21_V_per_m2": -8.34, "asymmetry": 0.0, "Vzz_axis": "along c", "isotope": "115In", "quadrupole_coupling_size_MHz": 156, "highest_NQR_line_MHz": 25.9}, "In4": {"Vzz_1e21_V_per_m2": -1.73, "asymmetry": 0.19, "Vzz_axis": "along c (towards a neighbouring In)", "isotope": "115In", "quadrupole_coupling_size_MHz": 32.3, "highest_NQR_line_MHz": 5.37}, "In5": {"Vzz_1e21_V_per_m2": 2.63, "asymmetry": 0.76, "Vzz_axis": "along c (towards a neighbouring In)", "isotope": "115In", "quadrupole_coupling_size_MHz": 49.1, "highest_NQR_line_MHz": 7.78}}}, "ground_state": {"method": "r²SCAN", "program": "dft", "energy_above_hull_meV_per_atom": 50, "magnetic_order": "none"}, "notes_on_the_results": {"notes": ["In 10²¹ V/m², Vzz comes out as −0.06 (asymmetry 0.00) at Pd. That isn't given as a value, since it changes much with the k-points.", "At In5, a coarser mesh of k-points changes the gradient by 15%.", "By Löwdin's projections, In1's p orbital along the axis of Vzz holds 0.78 electrons, and the two across it 0.70 each on average; In2's p orbital along the axis of Vzz holds 0.75 electrons, and the two across it 0.60 each on average; In3's p orbital along the axis of Vzz holds 0.73 electrons, and the two across it 0.60 each on average. These counts move charge from anions to cations, so they compare only between sites with like neighbours, and to about 0.03 electron. In our tests an imbalance of under 0.2 electron followed the gradient poorly.", "At Ba, a coarser mesh of k-points may change the gradient by up to a quarter, or by 0.04 × 10²¹ V/m² where it is small."]}, "run_times": {"this_property": ["r²SCAN single point with electric field gradients, 2 runs (10 atoms): 15 s (648 k-points) and 25 s (1,440 k-points) on 16 vCPUs (AMD EPYC).", "r²SCAN single point (10 atoms, 294 k-points): 34 s on 4 vCPUs (AMD EPYC).", "Together these used 13 vCPU-minutes."]}}